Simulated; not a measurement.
{"formula": "Cs2UAs2S6", "space_group": "C2/m", "property": "effective masses", "method": {"name": "r²SCAN+rVV10 without spin–orbit coupling or phonons, as the bare bands' conductivity masses, averaged over each edge's carriers at 300 K", "program": "The DFT code and BoltzTraP2 26.3.1"}, "notes": ["A carrier's mass is the harmonic mean over directions.", "The distance to the next band is the least at one k-point, among the states within 0.1 eV of the edge.", "A density-of-states mass gives the effective density of states at 300 K, and can lie under the conductivity mass where a band isn't parabolic.", "Values are capped at 50 mₑ. A heavier mass is only rough, and the interpolation's noise can make it far too light.", "In reality an actinide's 5f bands are much changed by spin–orbit coupling and by correlation, which are left out, so the figures for any edge that is made of them are only a rough guide.", "Coordinates of k are in the reciprocal axes of the conventional cell.", "The remaining notes are on the crystal's structure and ground state.", "With spin–orbit coupling a gap in r²SCAN+rVV10 is usually too narrow, so it needn't be nearer the real one than the gap without."], "caution": "Some of these results are doubtful; see the notes after them.", "structure": {"cell": {"a": 15.129, "b": 6.992, "c": 7.091, "beta": 113.33}, "sites": [["Cs", "4i", 0.2529, 0, 0.7802], ["U", "2a", 0, 0, 0], ["As", "4i", 0.4657, 0, 0.6329], ["S", "4i", 0.1645, 0, 0.2439], ["S", "8j", 0.0618, 0.2616, 0.8092]], "relaxed_in": "r²SCAN+rVV10", "starting_structure": "a calculated one from the Alexandria database"}, "values": {"electron_mass_mₑ": "over 50", "electron_masses_by_direction_mₑ": {"along b": 31, "at 2° from c": 41, "at 2° from the normal to the bc plane": "over 50"}, "electron_density_of_states_mass_mₑ": 31, "effective_density_of_conduction_states_at_300_K_per_cm3": 4.4e+21, "conduction_bottom_at": "zone-boundary point k = (1, 0, −0.5)", "distance_to_the_next_conduction_band_eV": 0.0, "hole_mass_mₑ": 1.6, "hole_masses_by_direction_mₑ": {"along b": 0.95, "at 2° from c": 1.3, "at 2° from the normal to the bc plane": 12}, "hole_density_of_states_mass_mₑ": 3.5, "effective_density_of_valence_states_at_300_K_per_cm3": 1.6e+20, "valence_top_at": "zone-boundary point k = (1, 0, 0)", "distance_to_the_next_valence_band_eV": 0.23}, "ground_state": {"method": "r²SCAN+rVV10", "program": "dft", "energy_above_hull_meV_per_atom": 98, "magnetic_order": "none"}, "notes_on_the_results": {"notes": ["The conduction band comes within 0.02 eV of its bottom at the zone-boundary point k = (1, 0, 0) too.", "Electrons, whose edge lies at the zone-boundary point k = (1, 0, −0.5): 31.4 mₑ along b, 40.8 at 2° from c and 380 at 2° from the normal to the bc plane, with a harmonic mean of 51. Their band comes within 0.02 eV of that edge at the zone-boundary point k = (1, 0, 0), where the gap counts as direct. Their density-of-states mass, with all bands and valleys, is 31.2 mₑ. At the edge's own wavevector, the next band lies 0.20 eV higher. Among the states within 0.1 eV of the edge, that vertical distance falls to zero.", "HSE06 puts the conduction bottom at zone-boundary point k = (0.5, 0.5, −0.5), so the electrons' masses may differ from these.", "HSE06 puts the valence top at zone-boundary point k = (0.5, 0.5, 0), so the holes' masses may differ from these.", "The remaining notes are on the crystal's structure and ground state.", "At its size, the gap in r²SCAN+rVV10 is typically 20 to 40% too narrow, by our tests, and can be under half the real one."], "on_the_method": {"known_error": "We have no test on bands as narrow as its electrons', whose masses depend strongly on the functional, and whose real carriers often hop as small polarons."}}, "run_times": {"this_property": ["r²SCAN+rVV10 single point with band energies, 5 runs (11 atoms, 75 k-points): from 7 s (bands at 53 k-points) to 76 s (bands at 293 k-points) on 16 vCPUs (Intel Xeon), summing to 2.4 min.", "BoltzTraP2, band interpolation and Boltzmann transport (11 atoms, 6 bands, 563 irreducible k-points): 6 s on 4 vCPUs (Intel Xeon).", "Together these used 38 vCPU-minutes."]}}